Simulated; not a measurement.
{"formula": "V6AlSb", "space_group": "Pm-3", "property": "plasma frequency and Fermi velocity", "method": {"name": "r²SCAN", "program": "The DFT code and BoltzTraP2 26.3.1", "known_error": "In our tests on 28 metals, its plasma frequencies missed the measured ones by 13% in the median and were mostly too high, most of all in the magnets Fe and FeSn, at 1.7 and 2.6 times the measured."}, "notes": ["BoltzTraP2 interpolated the bands from 292 irreducible k-points. The sums over the Fermi surface are at 300 K, without spin–orbit coupling. The plasma frequency is Drude's, unscreened. All electrons are taken to have one mean free path λ, which isn't calculated. Correlations that make electrons heavier are left out.", "These are the figures of the magnetic order that is given, and can change much with that order."], "caution": "The crystal's structure or ground state is in some doubt; see the notes after the results.", "structure": {"cell": {"a": 4.851}, "sites": [["V", "6f", 0.236, 0, 0.5], ["Al", "1a", 0, 0, 0], ["Sb", "1b", 0.5, 0.5, 0.5]], "relaxed_in": "r²SCAN", "starting_structure": "a calculated one from the Materials Project"}, "values": {"plasma_frequency_eV": 2.83, "rms_fermi_velocity_1e5_m_per_s": 1.98, "resistivity_times_mean_free_path_1e-16_ohm_m2": 13.7, "spin_polarisation_of_current_percent": -30}, "ground_state": {"method": "r²SCAN", "program": "dft", "energy_above_hull_meV_per_atom": 62, "magnetic_order": "ferromagnetic"}, "notes_on_the_results": {"notes": ["The mean plasma frequency is 1.68 eV for the majority spin and 2.28 eV for the minority spin, which add in squares. In these sums the two spins have 0.19 and 0.92 states per eV and atom, with root-mean-square velocities of 2.83 and 1.75 × 10⁵ m/s. With one relaxation time, the current's spin polarisation is 30%, in favour of the minority spin.", "The remaining notes are on the crystal's structure and ground state.", "DFT often gives a metal weak moments that the real one lacks, so this one's may not be real."]}, "run_times": {"this_property": ["r²SCAN single point with band energies, 5 runs (8 atoms, 864 k-points, spin-polarised): from 9 s (bands at 48 k-points) to 20 s (bands at 320 k-points) on 16 vCPUs (AMD EPYC), summing to 72 s.", "BoltzTraP2, band interpolation and Boltzmann transport, 3 runs (8 atoms): from 5 s (19 bands, 48 irreducible k-points) to 7 s (18 bands, 292 irreducible k-points) on 4 vCPUs (AMD EPYC), summing to 18 s.", "Together these used 20 vCPU-minutes."]}}